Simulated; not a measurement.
{"formula": "AgBr4Cl", "space_group": "P-1", "property": "electric field gradients and quadrupole couplings", "method": {"name": "r²SCAN+rVV10", "program": "dft", "known_error": "In our tests on 74 crystals, 83 quadrupole couplings of various elements lay typically 10% from the measured ones, and within 25% four times in five, though small ones can be far off."}, "notes": ["The gradients are for atoms at rest. Vzz is the tensor's principal value of largest size. A coupling is the size of eQVzz/h, for the isotope's tabulated quadrupole moment Q (Stone, IAEA, INDC(NDS)-0833, 2021). A site's number counts its element's sites in the structure's order.", "The remaining notes are on the crystal's structure and ground state.", "r²SCAN+rVV10 puts Cu's and Ag's filled d levels too high, so such a compound's gap is typically 1 to 2 eV too narrow, and can close."], "caution": "Some of these results are doubtful; see the notes after them.", "structure": {"cell": {"a": 5.557, "b": 8.069, "c": 8.274, "alpha": 103.3, "beta": 93.48, "gamma": 102.48}, "sites": [["Ag", "2i", 0.2027, 0.3242, 0.0592], ["Br", "2i", 0.1575, 0.051, 0.7768], ["Br", "2i", 0.2441, 0.1413, 0.3077], ["Br", "2i", 0.297, 0.6769, 0.9957], ["Br", "2i", 0.2901, 0.6544, 0.3134], ["Cl", "2i", 0.2974, 0.6329, 0.5884]], "relaxed_in": "r²SCAN+rVV10", "starting_structure": "a calculated one from the Alexandria database"}, "values": {"sites": {"Ag": {"Vzz_1e21_V_per_m2": 1.89, "asymmetry": 0.91}, "Br1": {"Vzz_1e21_V_per_m2": 86.0, "asymmetry": 0.18, "isotope": "79Br", "quadrupole_coupling_size_MHz": 642, "highest_NQR_line_MHz": 323}, "Br2": {"Vzz_1e21_V_per_m2": 103, "asymmetry": 0.18, "isotope": "79Br", "quadrupole_coupling_size_MHz": 772, "highest_NQR_line_MHz": 388}, "Br3": {"Vzz_1e21_V_per_m2": 27.9, "asymmetry": 0.8, "isotope": "79Br", "quadrupole_coupling_size_MHz": 208, "highest_NQR_line_MHz": 115}, "Br4": {"Vzz_1e21_V_per_m2": 114, "asymmetry": 0.1, "isotope": "79Br", "quadrupole_coupling_size_MHz": 851, "highest_NQR_line_MHz": 426}, "Cl": {"Vzz_1e21_V_per_m2": 28.7, "asymmetry": 0.58, "Vzz_axis": "towards a neighbouring Br", "isotope": "35Cl", "quadrupole_coupling_size_MHz": 56.7, "highest_NQR_line_MHz": 29.9}}}, "ground_state": {"method": "r²SCAN+rVV10", "program": "dft", "energy_above_hull_meV_per_atom": 70, "magnetic_order": "none"}, "notes_on_the_results": {"notes": ["By Löwdin's projections, Cl's p orbital along the axis of Vzz holds 1.40 electrons, and the two across it 1.89 each on average. These counts move charge from anions to cations, so they compare only between sites with like neighbours, and to about 0.03 electron. In our tests such counts followed large changes of a gradient, but not always those of about 10%.", "Where the asymmetry is near 1, Vzz's sign and axis say little.", "The remaining notes are on the crystal's structure and ground state.", "The crystal's relaxation moved far from the starting structure.", "The crystal's strongest bonds, judged by their lengths, formed layers before its relaxation, and now form a three-dimensional network."]}, "run_times": {"this_property": ["r²SCAN+rVV10 single point with electric field gradients (12 atoms, 112 k-points): 6 s on 16 vCPUs (AMD EPYC).", "r²SCAN+rVV10 single point (12 atoms, 112 k-points): 7 s on 16 vCPUs (AMD EPYC).", "Together these used 3.5 vCPU-minutes."]}}